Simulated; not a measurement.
{"formula": "Sr2Pt4Ga3P", "space_group": "P-4m2", "property": "orbital make-up of the electronic states", "method": {"name": "r²SCAN, with Löwdin's projections of the states", "program": "our DFT code", "known_error": "In our tests on 61 crystals, our DFT code and VASP agreed within 0.05 eV on a centre and 1 point on a share nine times in ten, but another choice of orbitals often changes a share by 10 to 60% of itself, and typically moves a centre by 0.1 eV, or by 0.3 for an early metal's d and 0.7 for a metal's p."}, "notes": ["Our DFT code projects the states on free atoms' orbitals, made orthogonal by Löwdin's method, and our own script averages over energy, so counts and shares are approximate.", "A shell's centre is the mean energy of the middle 80% of its filled states, over all its element's atoms, and its marks are the means around their 10% and 90% points. Its count includes its share of the bonds, so a formally empty shell has one too.", "Energies are from the Fermi level, and states are counted down to −12 eV, or −17 for Ga 4s, Ga 4p and P 3p. A shell may have gaps between its marks, so its centre is a mean and needn't be a level. Weight in a distant band can pull a mark far out, and the centre too.", "Densities of states are of both spins, and are converged to about 5%, except beside narrow peaks and in dips. Those at the Fermi level are averaged over about 0.1 eV, so beside a steep edge they take in its tail.", "The rest of the states lies in shells that aren't named, such as most elements' outer s, or in no orbital, as between the atoms. Most metals' empty p shells aren't projected on, so their neighbours' counts and shares take in part of that weight.", "The empty d shell of Sr is projected on for the shares, and not for the counts.", "The d shell of Sr is wide enough to take in part of the neighbours' states, so its weight at the Fermi level can be too high.", "These states are calculated without spin–orbit coupling, which would split Pt 5d."], "structure": {"cell": {"a": 4.426, "c": 9.874}, "sites": [["Sr", "2g", 0, 0.5, 0.2542], ["Pt", "1a", 0, 0, 0], ["Pt", "1b", 0.5, 0.5, 0], ["Pt", "2g", 0, 0.5, 0.6141], ["Ga", "1c", 0.5, 0.5, 0.5], ["Ga", "2g", 0, 0.5, 0.8731], ["P", "1d", 0, 0, 0.5]], "relaxed_in": "r²SCAN", "starting_structure": "a calculated one from the Alexandria database"}, "values": {"filled_shells": {"Pt 5d": {"electrons_per_atom": 9.1, "centre_eV": -3.67, "lower_mark_eV": -5.5, "upper_mark_eV": -2.1}, "Ga 4s": {"electrons_per_atom": 1.4, "centre_eV": -6.83, "lower_mark_eV": -8.7, "upper_mark_eV": -1.4}, "Ga 4p": {"electrons_per_atom": 2.3, "centre_eV": -3.45, "lower_mark_eV": -6.5, "upper_mark_eV": -0.6}, "P 3p": {"electrons_per_atom": 3.7, "centre_eV": -4.17, "lower_mark_eV": -7.0, "upper_mark_eV": -0.7}}, "states_at_the_fermi_level_per_eV_per_atom": 0.41, "mean_states_per_eV_per_atom_in_ranges_from_the_fermi_level": {"−1.5 to 0 eV": 0.4, "−0.3 to 0 eV": 0.4, "0 to 0.3 eV": 0.41, "0 to 1.5 eV": 0.43}, "shares_at_the_fermi_level_percent": {"Ga 4p": 32, "Pt 5d": 29, "Sr 4d": 17, "Ga 4s": 6, "P 3p": 6, "the rest": 11}, "states_at_the_fermi_level_per_eV_per_atom_of_its_element": {"Sr 4d": 0.34, "Pt 5d": 0.29, "Ga 4s": 0.081, "Ga 4p": 0.43, "P 3p": 0.24}}, "ground_state": {"method": "r²SCAN", "program": "our DFT code", "energy_above_hull_meV_per_atom": 64, "magnetic_order": "none"}, "notes_on_the_results": {"notes": ["Within 1.5 eV of the Fermi level the density of states, per eV and atom and averaged over about 0.1 eV, is highest (0.55) at +1.20 eV. Within 1.5 eV of the Fermi level it is lowest (0.27) at −1.40 eV."]}, "run_times": {"this_property": ["Our DFT code, r²SCAN single point with density of states, 2 runs (10 atoms, 256 k-points, 1,575-point k-mesh for the density of states): 37 to 39 s each on 16 vCPUs (AMD EPYC).", "Of these, the runs added for the analysis of the shells (methods run: r²SCAN) used 9.9 vCPU-minutes.", "Of these, the runs added for the analysis of the Fermi level (methods run: r²SCAN) used 10 vCPU-minutes.", "A calculation may also rest on runs that weren't added for it."]}}